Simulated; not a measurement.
{"formula": "LaSF", "space_group": "P4/nmm", "property": "vacancy", "of": {"defect": "F vacancy", "charge": 0}, "method": {"name": "r²SCAN supercell, relaxed in a fixed cell", "program": "dft", "known_error": "In 25 pure metals the vacancy's energy was 0.3 eV from the measured one on average and up to 1.1 eV off, and five vacancies other than O's in compounds with a gap were 0.2 to 1.1 eV too low; no alloy or metallic compound was checked, and of magnetic compounds only two oxides, whose O vacancies were 0.3 and 0.9 eV too high."}, "notes": ["It is in a supercell of 60 atoms that repeats every 11.4 Å.", "In the compound the chemical potential of F is at most its element's, and wherever it is lower, the vacancy costs less by as much.", "This functional tends to spread electrons that may really be localised, with a distortion and a deep level, and no starting structure was made to localise a single one.", "Only the neutral defect was calculated, though in a crystal with a gap a charged one may cost less.", "The remaining notes are on the crystal's structure and ground state.", "The gap in r²SCAN is typically 20 to 30% too narrow, by our tests."], "caution": "The crystal's structure or ground state is in some doubt; see the notes after the results.", "values": {"formation_energy_with_its_atom_put_in_its_element_eV": 5.92, "the_same_with_no_atom_moved_eV": 6.38, "element_as": "F₂ molecules", "change_of_net_moment_muB": null}, "structure": {"origin_choice": 2, "cell": {"a": 4.055, "c": 6.972}, "sites": [["La", "2c", 0.25, 0.25, 0.2299], ["S", "2c", 0.25, 0.25, 0.6517], ["F", "2a", 0.75, 0.25, 0]], "relaxed_in": "r²SCAN", "starting_structure": "a measured one from the Crystallography Open Database"}, "ground_state": {"method": "r²SCAN", "program": "dft", "energy_above_hull_meV_per_atom": 0, "magnetic_order": "none"}, "notes_on_the_results": {"notes": ["Relaxing moves the nearest atoms: 4 La by 0.12 Å outwards; 4 F by 0.01 Å inwards.", "It has no moment in this cell, where both spins share an odd number of electrons equally, though a lone vacancy would have at least one unpaired. A state with 0.5 μB lies 0.03 eV lower in this cell. It was set aside, since it lies higher once each has its estimated correction for band filling. That estimate is rough for such a vacancy, so its moment is unsure. The crystal's gap in r²SCAN is 1.87 eV, and the vacancy leaves 1.0 electrons in the conduction band or near it. Electrons or holes crowd the band of so small a cell, and an estimate of that, 0.24 eV, has been taken off the energy. Even so, the vacancy's energy can lie 0.5 eV from a lone one's.", "A learned potential (PET-OMat) gave DFT its first guess, and found no other low minimum by pushing the atoms around this vacancy.", "The remaining notes are on the crystal's structure and ground state.", "Learned potentials relaxed some other structures of this formula and put them higher, and DFT didn't calculate them, so one may still be lower."]}, "run_times": {"this_property": ["The learned potential PET-OMat, relaxations of a supercell with a vacancy (59 atoms, 1 defect position): 21 s on 16 vCPUs (Intel Xeon).", "r²SCAN relaxation in a fixed cell, 3 runs (4 k-points): from 25 s (59 atoms, 4 steps) to 35 s (59 atoms, spin-polarised, 5 steps) on 16 vCPUs, summing to 87 s.", "r²SCAN single point, 5 runs: from 2 s (6 atoms, 40 k-points) to 2.7 min (59 atoms, 4 k-points, spin-polarised) on 4 vCPUs (AMD EPYC), summing to 4.3 min.", "r²SCAN single point (59 atoms, 16 k-points): 12 s on 16 vCPUs (AMD EPYC).", "Together these used 49 vCPU-minutes.", "Its runs, timed or not, include those on the perfect crystal, but not any shared ones behind its element's energy."]}}